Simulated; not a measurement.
{"series": "SiIOCH(CH3)2* → CH3CH(CH3)O* + SiI*, on the clean faces of conductors", "what_changes": "the face", "about": "These values are gathered from the members' own records, and the series may have further members that aren't given here. A pair of members is compared in the methods that have both. The methods disagree on it if two put it in opposite orders, each by more than any stated margin, and it's otherwise too close to tell if one is within that margin. Signs are counted likewise. A percentage is null where the mean size is within the margin. Agreement between methods doesn't show that they're right.", "quantities": [{"quantity": "the reaction's energy, in eV", "methods_and_checks": ["Plane-wave PAW DFT. rev-vdW-DF2 made the structures and vibrations, from starts that learned potentials proposed, and r²SCAN+rVV10, optB88-vdW and RPBE are single points on those structures. optB88-vdW is close kin to rev-vdW-DF2, so their agreement shows little, and RPBE has no dispersion, so it binds large fragments too weakly. A star marks what is adsorbed. Each fragment is alone in its cell on a clean face, where a film that grows is crowded and rough. Energies are electronic, with no zero-point energy unless they say so. Against 9 binding energies of H, O and small molecules on Ru, Rh and Ir, derived from measurements, the mean absolute error was 0.33 eV (29% of the mean size) in rev-vdW-DF2, 0.49 (43%) in r²SCAN+rVV10, 0.33 (29%) in optB88-vdW and 0.29 (25%) in RPBE. In rev-vdW-DF2, all of them were too strong. RPBE's error is mostly that of NH₃ and two alkanes, which it binds too weakly or not at all. In rev-vdW-DF2, 7 differences between them of over 0.2 eV (0.61 on average) were 25% off, and 100% had the right sign. So rev-vdW-DF2 missed our pass mark (0.2 eV and 25%, with differences under 50% off and 85% right in sign). Trends between faces are barely tested. No measured case had a halogen, a precursor or a large ligand, or was on Mo or a compound."], "members": [{"member": "C49-TiSi₂(021)", "rev-vdW-DF2": -0.72, "r²SCAN+rVV10": -0.73, "optB88-vdW": -0.62, "RPBE": -0.49}, {"member": "C54-TiSi₂(111)", "rev-vdW-DF2": 0.15, "r²SCAN+rVV10": 0.2, "optB88-vdW": 0.27, "RPBE": 0.38}, {"member": "C54-TiSi₂(131)", "rev-vdW-DF2": -0.31, "r²SCAN+rVV10": -0.18, "optB88-vdW": -0.32, "RPBE": -0.49}, {"member": "Ti₅Si₃(0001)", "note": "SiIOCH(CH3)2* has no spin in r²SCAN+rVV10, which would make the slab a stronger magnet. Its energy includes rev-vdW-DF2's change with spin less the clean slab's, of -0.01 eV. SiIOCH(CH3)2* had the program's warning on its electronic state: unconfirmed state. CH3CH(CH3)O* has no spin in r²SCAN+rVV10, which would make the slab a stronger magnet. Its energy includes rev-vdW-DF2's change with spin less the clean slab's, of -0.03 eV. CH3CH(CH3)O* had the program's warning on its electronic state: unconfirmed state. SiI* has no spin in r²SCAN+rVV10, which would make the slab a stronger magnet. Its energy includes rev-vdW-DF2's change with spin less the clean slab's, of -0.01 eV. SiI* had the program's warning on its electronic state: unconfirmed state.", "rev-vdW-DF2": -0.75, "r²SCAN+rVV10": -0.77, "optB88-vdW": -0.67, "RPBE": -0.45}], "agreement": {"margin": 0.05, "all methods but RPBE": {"on_each_member's_sign": {"agree": 4, "disagree": 0}, "on_each_pair's_order": {"agree": 5, "disagree": 0, "too_close_to_tell": 1}}, "all methods": {"on_each_member's_sign": {"agree": 4, "disagree": 0}, "on_each_pair's_order": {"agree": 3, "disagree": 0, "too_close_to_tell": 3}}, "r²SCAN+rVV10 against rev-vdW-DF2": {"on_each_member's_sign": {"agree": 4, "disagree": 0}, "on_each_pair's_order": {"agree": 5, "disagree": 0, "too_close_to_tell": 1}, "mean_difference": 0.0375, "mean_absolute_difference_as_percent_of_the_mean_size": 10.9, "mean_absolute_difference_in_changes_between_members_as_percent_of_their_mean_size": 16.4}, "optB88-vdW against rev-vdW-DF2": {"on_each_member's_sign": {"agree": 4, "disagree": 0}, "on_each_pair's_order": {"agree": 5, "disagree": 0, "too_close_to_tell": 1}, "mean_difference": 0.0725, "mean_absolute_difference_as_percent_of_the_mean_size": 16.1, "mean_absolute_difference_in_changes_between_members_as_percent_of_their_mean_size": 13.2}, "RPBE against rev-vdW-DF2": {"on_each_member's_sign": {"agree": 4, "disagree": 0}, "on_each_pair's_order": {"agree": 3, "disagree": 0, "too_close_to_tell": 3}, "mean_difference": 0.145, "mean_absolute_difference_as_percent_of_the_mean_size": 48.7, "mean_absolute_difference_in_changes_between_members_as_percent_of_their_mean_size": 46.3}}}, {"quantity": "the barrier, as the rise from the reactants to the highest of them, the top and the products, in eV", "methods_and_checks": ["Plane-wave PAW DFT. rev-vdW-DF2 made the structures and vibrations, from starts that learned potentials proposed, and r²SCAN+rVV10, optB88-vdW and RPBE are single points on those structures. optB88-vdW is close kin to rev-vdW-DF2, so their agreement shows little, and RPBE has no dispersion, so it binds large fragments too weakly. A star marks what is adsorbed. Each fragment is alone in its cell on a clean face, where a film that grows is crowded and rough. Energies are electronic, with no zero-point energy unless they say so. Against 15 barriers of small molecules on Ru, Rh, Ir and NiAl, derived from measurements (three are those of functionals that match molecular beams, one of them RPBE), the mean absolute error was 0.41 eV (46% of the mean size) in rev-vdW-DF2, 0.50 (55%) in r²SCAN+rVV10, 0.35 (39%) in optB88-vdW and 0.16 (18%) in RPBE. On average rev-vdW-DF2 put the 7 from the gas 0.56 eV (77%) too low, the 5 splittings on the surface 0.29 eV (31%) too low and the 3 recombinations 0.28 eV (22%) too high. In rev-vdW-DF2, 29 differences between them of over 0.2 eV (0.87 on average) were 58% off, and 86% had the right sign. So rev-vdW-DF2 missed our pass mark (0.2 eV and 25%, with differences under 50% off and 85% right in sign). RPBE met it. Trends between faces are barely tested. No measured case had a halogen, a precursor or a large ligand, or was on Mo or a silicide."], "members": [{"member": "C49-TiSi₂(021)", "rev-vdW-DF2": 0.38, "r²SCAN+rVV10": 0.45, "optB88-vdW": 0.41, "RPBE": 0.59}, {"member": "C54-TiSi₂(111)", "rev-vdW-DF2": 0.63, "r²SCAN+rVV10": 0.78, "optB88-vdW": 0.71, "RPBE": 1.04}, {"member": "C54-TiSi₂(131)", "rev-vdW-DF2": 0.39, "r²SCAN+rVV10": 0.48, "optB88-vdW": 0.39, "RPBE": 0.34}, {"member": "Ti₅Si₃(0001)", "note": "SiIOCH(CH3)2* has no spin in r²SCAN+rVV10, which would make the slab a stronger magnet. Its energy includes rev-vdW-DF2's change with spin less the clean slab's, of -0.01 eV. SiIOCH(CH3)2* had the program's warning on its electronic state: unconfirmed state. CH3CH(CH3)O* has no spin in r²SCAN+rVV10, which would make the slab a stronger magnet. Its energy includes rev-vdW-DF2's change with spin less the clean slab's, of -0.03 eV. CH3CH(CH3)O* had the program's warning on its electronic state: unconfirmed state. SiI* has no spin in r²SCAN+rVV10, which would make the slab a stronger magnet. Its energy includes rev-vdW-DF2's change with spin less the clean slab's, of -0.01 eV. SiI* had the program's warning on its electronic state: unconfirmed state. The top has no spin in r²SCAN+rVV10, which would make the slab a stronger magnet. Its energy includes rev-vdW-DF2's change with spin less the clean slab's, of -0.01 eV. The top had the program's warning on its electronic state: unconfirmed state. ", "rev-vdW-DF2": 0.52, "r²SCAN+rVV10": 0.63, "optB88-vdW": 0.53, "RPBE": 0.44}], "agreement": {"margin": 0.05, "all methods but RPBE": {"on_each_member's_sign": {"agree": 4, "disagree": 0}, "on_each_pair's_order": {"agree": 5, "disagree": 0, "too_close_to_tell": 1}}, "all methods": {"on_each_member's_sign": {"agree": 4, "disagree": 0}, "on_each_pair's_order": {"agree": 4, "disagree": 1, "too_close_to_tell": 1}}, "r²SCAN+rVV10 against rev-vdW-DF2": {"on_each_member's_sign": {"agree": 4, "disagree": 0}, "on_each_pair's_order": {"agree": 5, "disagree": 0, "too_close_to_tell": 1}, "mean_difference": 0.105, "mean_absolute_difference_as_percent_of_the_mean_size": 21.9, "mean_absolute_difference_in_changes_between_members_as_percent_of_their_mean_size": 29.5}, "optB88-vdW against rev-vdW-DF2": {"on_each_member's_sign": {"agree": 4, "disagree": 0}, "on_each_pair's_order": {"agree": 5, "disagree": 0, "too_close_to_tell": 1}, "mean_difference": 0.03, "mean_absolute_difference_as_percent_of_the_mean_size": 6.2, "mean_absolute_difference_in_changes_between_members_as_percent_of_their_mean_size": 29.5}, "RPBE against rev-vdW-DF2": {"on_each_member's_sign": {"agree": 4, "disagree": 0}, "on_each_pair's_order": {"agree": 4, "disagree": 1, "too_close_to_tell": 1}, "mean_difference": 0.122, "mean_absolute_difference_as_percent_of_the_mean_size": 39.1, "mean_absolute_difference_in_changes_between_members_as_percent_of_their_mean_size": 196.6}}}]}